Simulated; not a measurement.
{"formula": "PbCl2", "space_group": "Pnma", "property": "the gap and the moments in a hybrid functional", "method": {"name": "a hybrid functional, starting from the crystal as relaxed in r²SCAN+rVV10", "program": "dft", "settings": {"hybrid": "r2SCAN0"}, "run_in": "r²SCAN0", "as_run": ["The DFT code calculated the crystal as relaxed in r²SCAN+rVV10, with no atom moved, in r²SCAN0, which has 25% exact exchange at every range, with the rest of exchange and correlation from r²SCAN."], "in_general": "Bands and any moments are made self-consistent in the hybrid from the ground state's magnetic order, with atoms held and without spin–orbit coupling. The less a crystal screens, the more exact exchange it needs. In our tests against 125 nonmagnetic solids' measured gaps, HSE06 was mostly nearer where PBE0 gave under 5 eV, which averaged 0.5 too wide. PBE0 was nearer above. Beyond 6.5 eV both fell short. The DFT code gives the levels and the moments, and our own scripts find the band edges among them.", "caveats": ["Spin–orbit coupling, which is left out, may narrow this gap. In our tests on 186 insulators with lead, pooled over methods from PBE and r²SCAN to hybrids and G₀W₀, it took 0.3 eV off the gap in the median, and up to 1.4."]}, "notes": ["The DFT code calculated the crystal as relaxed in r²SCAN+rVV10, with no atom moved, in r²SCAN0, which has 25% exact exchange at every range, with the rest of exchange and correlation from r²SCAN."], "values": {"band_gap_by_r²SCAN0_in_eV": 5.81}, "structure": {"cell": {"a": 7.565, "b": 4.52, "c": 9.05}, "sites": [["Pb", "4c", 0.2382, 0.25, 0.0966], ["Cl", "4c", 0.0208, 0.25, 0.8382], ["Cl", "4c", 0.1422, 0.25, 0.4247]], "relaxed_in": "r²SCAN+rVV10", "starting_structure": "a measured one from the Crystallography Open Database"}, "notes_on_the_results": {"notes": ["Band gap (r²SCAN0): 5.81 eV, indirect, from the zone-boundary point k = (0, 0.5, 0) to a point near k = (0.36, 0.26, 0.02). The least direct gap is 5.98 eV, at a point near k = (0.33, 0.31, 0). Spin–orbit coupling, which is left out, may narrow this gap. In our tests on 186 insulators with lead, pooled over methods from PBE and r²SCAN to hybrids and G₀W₀, it took 0.3 eV off the gap in the median, and up to 1.4. r²SCAN+rVV10's own gap is 4.25 eV, and its least direct gap is 4.38 eV. Here k is in the reciprocal axes of the conventional cell."]}, "run_times": {"this_calculation": ["r²SCAN0 single point with band energies (12 atoms, 16 k-points, bands at 9 k-points): 64 s on 16 vCPUs (AMD EPYC)."]}}